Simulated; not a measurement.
{"formula": "SnTa2O6", "space_group": "C2/c", "property": "lattice thermal conductivity", "of": {"temperature_K": 300}, "method": {"name": "the phonons' Boltzmann equation with three-phonon, four-phonon and isotope scattering, and wave-like tunnelling between branches, on forces from r²SCAN", "program": "The DFT code, phono3py 4.13 and FourPhonon 1.3, with our own scripts for the force constants", "known_error": "In our test of r²SCAN near 300 K on 44 crystals that are bonded in three dimensions, it lay typically 13% above single crystals' measured values and 50% above polycrystals', and one in ten was off by a factor of 2."}, "notes": ["The crystal is taken as perfectly ordered, and any mixing of its elements on one kind of site, as in a solid solution, would usually lower the conductivity, and greatly if their masses differ widely.", "The conductivity is a mean over directions, for the perfect lattice as it is at 0 K, whether or not that survives to this temperature.", "The force constants were fitted to the forces in 78 randomly displaced supercells, with Born charges found by perturbation theory with r²SCAN.", "The strongest bonds set the cubic forces' share, which says little of a loosely held atom.", "The carriers' medians are weighted by the heat that each mode carries, and that of the free path needn't be the product of the other two. These medians follow whichever modes still carry the heat, so more scattering can raise them.", "Branches are counted from the lowest at each wavevector.", "The phonons' mesh has 378 wavevectors, and a listed mode's share of the heat is that of all its equivalent wavevectors together. The modes nearest Γ also stand for the longer waves that the mesh misses, so their shares, and those of the lowest frequencies, depend on the mesh. The four-phonon rates are sampled at random, so the lifetime and share of a mode that is scattered mostly that way can be far off.", "Tunnelling between branches is in the conductivity, and is left out of the shares of the heat and of the medians. Tunnelling isn't calculated again for any figure in grains, with one isotope or without four-phonon scattering.", "The grains' walls are taken to scatter every phonon.", "Wavevectors q are in the reciprocal axes of the conventional cell.", "The values leave out spin–orbit coupling.", "The remaining notes are on the crystal's structure and ground state.", "The gap in r²SCAN is typically 20 to 30% too narrow, by our tests."], "values": {"conductivity_W_per_m_K": 3.2, "conductivity_by_axis_W_per_m_K": {"a": 2.7, "b": 2.9, "c": 4.1}, "principal_conductivities_W_per_m_K": [2.5, 2.9, 4.3], "isotopically_pure_conductivity_W_per_m_K": 3.2, "conductivity_in_100_nm_grains_W_per_m_K": 2.5, "lattice_thermal_diffusivity_mm2_per_s": 1.3, "isochoric_heat_capacity_MJ_per_m3_K": 2.48, "heat_carriers": {"median_free_path_nm": 19, "median_speed_km_per_s": 2.5, "median_lifetime_ps": 7.7, "percent_of_heat_capacity_that_carries_half_the_heat": 0.74}, "frequency_below_which_heat_is_carried_cm-1": {"50%": 51, "90%": 289}, "percent_of_heat_by_frequency_cm-1": {"0 to 50": 49, "50 to 100": 18, "100 to 150": 12, "150 to 200": 3, "200 to 250": 5, "250 to 300": 3, "300 to 350": 2, "350 to 400": 2, "400 to 450": 1, "over 450": 4}, "percent_of_heat_by_branch": {"1": 22, "2": 23, "3": 14, "4": 2, "5": 3, "6": 2, "7 to 54": 34}, "modes_that_carry_the_most_heat": [{"branch": 3, "at": "q = (0, 1/9, 0)", "equivalent_wavevectors": 2, "frequency_cm-1": 38, "speed_km_per_s": 4.9, "lifetime_ps": 30, "percent_of_heat": 4.5}, {"branch": 2, "at": "q = (1/3, 0, 0)", "equivalent_wavevectors": 2, "frequency_cm-1": 18, "speed_km_per_s": 2.8, "lifetime_ps": 96, "percent_of_heat": 3.8}, {"branch": 3, "at": "q = (1/3, 0, 0)", "equivalent_wavevectors": 2, "frequency_cm-1": 33, "speed_km_per_s": 5.1, "lifetime_ps": 28, "percent_of_heat": 3.7}, {"branch": 2, "at": "q = (0, 0, 1/7)", "equivalent_wavevectors": 2, "frequency_cm-1": 32, "speed_km_per_s": 3.5, "lifetime_ps": 33, "percent_of_heat": 3.0}, {"branch": 1, "at": "q = (1/3, 1/9, 0)", "equivalent_wavevectors": 4, "frequency_cm-1": 26, "speed_km_per_s": 2.6, "lifetime_ps": 36, "percent_of_heat": 2.5}, {"branch": 1, "at": "q = (0, 1/9, 1/7)", "equivalent_wavevectors": 4, "frequency_cm-1": 29, "speed_km_per_s": 2.5, "lifetime_ps": 29, "percent_of_heat": 2.1}, {"branch": 2, "at": "q = (1/3, 0, 1/7)", "equivalent_wavevectors": 2, "frequency_cm-1": 39, "speed_km_per_s": 3.5, "lifetime_ps": 25, "percent_of_heat": 1.8}, {"branch": 1, "at": "q = (0, 0, 1/7)", "equivalent_wavevectors": 2, "frequency_cm-1": 23, "speed_km_per_s": 2.8, "lifetime_ps": 30, "percent_of_heat": 1.8}], "heat_capacity_weighted_anharmonic_linewidth_percent_of_frequency": 3.3, "cubic_forces_at_classical_thermal_displacements_percent_of_harmonic": 15, "four_phonon_percent_of_heat_carrying_phonons_scattering": 17, "tunnelling_percent_of_conductivity": 15}, "structure": {"cell": {"a": 17.264, "b": 4.87, "c": 5.556, "beta": 91.38}, "sites": [["Sn", "4e", 0, 0.2289, 0.25], ["Ta", "8f", 0.1699, 0.2434, 0.6635], ["O", "8f", 0.073, 0.08, 0.5945], ["O", "8f", 0.1442, 0.4594, 0.9279], ["O", "8f", 0.2188, 0.062, 0.3515]], "relaxed_in": "r²SCAN", "starting_structure": "a calculated one from the Materials Project"}, "ground_state": {"method": "r²SCAN", "program": "dft", "energy_above_hull_meV_per_atom": 0, "magnetic_order": "none"}, "notes_on_the_results": {"notes": ["The direction of the lowest principal value lies 19° from a.", "The conductivity would be 24% higher without four-phonon scattering, and 1% lower in the relaxation-time approximation.", "Our own correction for the longest sound waves, which phono3py's mesh samples poorly, gives 13% of the conductivity.", "A separate calculation of its harmonic spectrum, by frozen waves, found no imaginary mode at its own wavevectors.", "The remaining notes are on the crystal's structure and ground state.", "The crystal's relaxation began in space group Cc with 18 atoms in the primitive cell, and ended within 0.03 Å of the higher symmetry of space group C2/c."]}, "run_times": {"this_property": ["Drawing of randomly displaced supercells: 2 s on 4 vCPUs (AMD EPYC).", "r²SCAN single point, 78 runs: from 10 s (54 atoms, 2×2×2 k-mesh) to 69 s (90 atoms, 6 k-points) on 16 vCPUs, summing to 27 min.", "r²SCAN single point, 4 runs: from 28 s (54 atoms, 6 k-points) to 41 s (90 atoms, 2 k-points) on 4 vCPUs, summing to 2.3 min.", "r²SCAN DFPT permittivity and Born charges with their ground state (18 atoms, 72 k-points, 576-point k-mesh for the field's response in a reduced basis): 8.4 min on 16 vCPUs (Intel Xeon).", "phono3py and FourPhonon, phonon Boltzmann transport with three-phonon scattering and randomly sampled four-phonon processes, after a fit of force constants to given forces (18 atoms, 378 three-phonon q-points): 6.9 min on 16 vCPUs (AMD EPYC).", "Together these used 12 vCPU-hours."]}}